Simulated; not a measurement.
{"formula": "Ca2MgPtO6", "space_group": "P2_1/c", "property": "dielectric response", "method": {"name": "PBEsol+U (U = 2.5 eV on Pt) perturbation theory, at 0 K", "program": "dft", "known_error": "In our tests of PBEsol on magnetic insulators, nearly all with a U, the electronic permittivity was typically 17% above the measured one (17 crystals, whose mean errors ran from 5 to 40%), and the static one typically 15% off, mostly too high, and at worst by about 43% (19, many measured at room temperature), but no tested crystal had a moment on a 4d or 5d metal."}, "notes": ["HSE06, or a U, can also open a gap in a crystal that is really a metal, and an insulator's response then doesn't apply to it.", "The remaining notes are on the crystal's structure and ground state.", "Without a U, r²SCAN can turn an insulating oxide or halide with moments into a metal.", "The magnetic orders were compared without spin–orbit coupling, which is strong on Pt, and can change which is lowest.", "r²SCAN can give a metal moments that are too large, or that the real one lacks, and can choose the wrong order."], "caution": "Some of these results are doubtful; see the notes after them.", "values": {"static_permittivity": null, "electronic_permittivity": null, "ionic_permittivity": null, "refractive_index": null, "principal_refractive_indices": null, "birefringence": null, "reflectance_below_the_gap": null, "electronic_polarisability_Å3_per_formula_unit": null, "static_permittivity_tensor": null, "electronic_permittivity_tensor": null, "born_charges_e": null, "infrared_active_frequencies_cm-1": null, "permittivity_that_each_adds": null, "other_optical_frequencies_cm-1": null, "highest_polar_longitudinal_frequency_cm-1": null}, "structure": {"cell": {"a": 5.389, "b": 5.566, "c": 9.383, "beta": 125.02}, "sites": [["Ca", "4e", 0.262, 0.0571, 0.7483], ["Mg", "2a", 0, 0, 0], ["Pt", "2d", 0.5, 0, 0.5], ["O", "4e", 0.1639, 0.027, 0.2559], ["O", "4e", 0.2531, 0.6964, 0.0462], ["O", "4e", 0.3576, 0.2105, 0.0497]], "relaxed_in": "r²SCAN", "starting_structure": "a calculated one from the Alexandria database"}, "ground_state": {"method": "r²SCAN", "program": "dft", "energy_above_hull_meV_per_atom": 51, "magnetic_order": "ferromagnetic"}, "notes_on_the_results": {"notes": ["No permittivity is given. In r²SCAN the gap is under 0.3 eV, so the crystal was relaxed again in PBEsol+U, with a U of 2.5 eV on Pt. These results are for that crystal, and the structure that is given is the one from which it began. The new cell is 0.9% smaller. In PBEsol+U the crystal has no gap, so it screens a steady field completely.", "The crystal has no gap in r²SCAN, and a separate run found one of 0.11 eV in HSE06. That gap is without spin–orbit coupling, which could narrow or close it.", "The remaining notes are on the crystal's structure and ground state.", "By the formula's charges, its Pt has four 5d electrons, and in an octahedron spin–orbit coupling usually leaves such an ion with no moment (J = 0). So the real crystal may well have no moments on Pt, and no order of them. In our tests K₂OsBr₆ and Ba₂YIrO₆ kept their moments even with the coupling, though both are really non-magnetic (Warzanowski et al., doi:10.1103/PhysRevB.108.125120, 2023; and Hammerath et al., arXiv:1707.06027, 2017).", "Spin–orbit coupling takes the ground state's largest spin moment from 0.57 to 0.39 μB."]}, "run_times": {"this_property": ["PBEsol+U single point, 8 runs (20 atoms, spin-polarised): from 9 s (24 k-points, light settings) to 31 s (36 k-points) on 4 vCPUs (Intel Xeon), summing to 2.2 min.", "PBEsol+U single point (20 atoms, 392 k-points, spin-polarised): 42 s on 16 vCPUs (Intel Xeon).", "PBEsol+U search for the lowest filling of the orbitals, 2 runs (20 atoms, 12 k-points, spin-polarised, light settings): 9 to 49 s each on 4 vCPUs (Intel Xeon).", "PBEsol+U relaxation (20 atoms, 180 k-points, spin-polarised, 5 steps): 41 s on 16 vCPUs (Intel Xeon).", "PBEsol+U single point with band energies, 2 runs (20 atoms, 392 k-points, spin-polarised): 28 s (bands at 5 k-points) and 39 s (bands at 260 k-points) on 16 vCPUs (Intel Xeon).", "Together these used 53 vCPU-minutes."]}}